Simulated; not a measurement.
{"material": "amorphous SiO₂/largely crystalline HfO₂ with an oxide layer of 75% Sc and 25% P", "family": "dipole layers between amorphous silica and largely crystalline hafnia", "design": {"dopant": "P", "codopant": "Sc", "share": 75}, "added_cations_1e14_per_cm2": {"P": 1.81, "Sc": 5.44}, "method": "Learned potentials made this structure. NEP89 quenched the two films, and PET-MAD relaxed them, and then, with every mass set to 25 u, melted the middle of the stack at 5000 K, held it at 3200 K for 4.5 ps, cooled it to 1400 K in 9 ps and then to 100 K, and relaxed it. r²SCAN at 500 eV (PAW, Γ point, dipole correction) then relaxed it for up to 12 steps, towards 0.12 eV/Å. Atoms tagged 0 stayed where the potentials put them, and those tagged 2 moved as one body. The undoped stacks' and crystalline oxides' values were calculated beforehand in the DFT code, with the same PAW files. A threshold shift is the vacuum step of a blank, which is the same stack with a layer of HfO₂, less this stack's. In trials with P alone, no chain of bonds joined the silica to the hafnia in 3 of 16 cells. The shift of such a cell is that of two separate faces with the oxide between them, and not of a bonded gate stack.", "check_against_measurements": "This method missed its check: for six elements, differences between mean shifts were 0.32 V off, where 0.25 was allowed and predicting no change gives 0.44. That supports a large change's direction, and not its size. The other quantities are unchecked. No measured shift was compared for P. Measured with Sc alone, in other stacks: −0.05 V for a whole film of its oxide, with fixed charge taken out (Adachi et al., ECS Transactions 11(4), 157, 2007).", "limits": "There is no silicon channel, gate metal or fixed charge, and the layer was put at the interface by hand. The potentials have no explicit long-range electrostatics. PET-MAD's energies favour large dipoles more than r²SCAN's do, so it probably exaggerates differences between layers. The slab's free faces can set its gap. The melt's height is fixed by an assumed volume for each oxide, which the added thickness mostly repeats.", "note": "This is one small glass. Its step scatters from glass to glass by 0.6 to 1.2 V, depending on the layer, so only the mean of many is a prediction. A state's shares are as the DFT code divides it among the atoms, and another division would give other shares.", "zero_of_the_shifts": "The blank only adds HfO₂ to HfO₂, which should shift nothing, yet its vacuum step lies 0.26 ± 0.05 V from that of the stack with no layer, for an unknown cause. So the zero of these shifts is unsure by about that much, and those from the blank were mostly more negative than the measured ones. This layer's mean shift is negative from the blank and positive from the stack with no layer, so the calculation doesn't show which way it moves a threshold.", "threshold_shift_of_all_cells_V": {"mean": -0.219, "standard_error": 0.077, "cells": 128, "mean_from_the_stack_with_no_layer": 0.046}, "r2SCAN": {"vacuum_step_hafnia_less_silica_eV": -0.442, "slab_gap_eV": 4.31, "highest_filled_state_shares": {"O": 0.94, "Si": 0.01, "Hf": 0.03, "Sc": 0.02, "P": 0.0}, "lowest_empty_state_shares": {"O": 0.37, "Si": 0.12, "Hf": 0.01, "Sc": 0.49, "P": 0.01}, "threshold_shift_V": -0.976, "largest_force_left_eV_per_angstrom": 0.072, "dopants": {"P": {"effective_coordination_number": 3.93, "oxygen_bond_angstrom": 1.543, "share_of_its_oxygens_on_Si": 0.38, "share_of_its_oxygens_on_Hf": 0.38}, "Sc": {"effective_coordination_number": 5.4, "oxygen_bond_angstrom": 2.103, "share_of_its_oxygens_on_Si": 0.52, "share_of_its_oxygens_on_Hf": 0.56}}, "Si_O_Si_bridges": 39, "oxygens_on_one_Si": 18, "O_O_bonds": 0}, "structure_from_the_learned_potentials": {"cell_angstrom": [10.5, 10.5, 29.0], "elements": "O O O O O O Si O O O O O Si Si O O Si O O Si O O Si Si O O O Si O Si Si O O O O O Si O O O Si O O Si Si Si O Si Si Si Si Si O O Si Si O O O O O Si O O Si O O O O O O O Hf O Hf Hf O Hf Hf Hf O Hf O O O O O O O Hf Hf O Hf Hf O O O O Hf O O O Hf O O O O Hf O O O O O Hf O O O Hf Hf Hf O Hf O O O Hf Hf O O O O O O O O O O Hf Hf O O O Hf O O Sc P Sc O O O O O O O Sc P O O Sc Sc Sc O O O O", "tags": "1101110100001111010000111111010101100110101000101111100111111001100000012111212122221221212121112122112121121112211121111222212211221222212111221111111111111111111111", "positions_angstrom": [[8.827, 5.09, 13.668], [7.477, 6.832, 14.839], [5.738, 10.232, 6.214], [5.759, 4.242, 14.047], [4.46, 5.068, 10.68], [4.785, 3.014, 8.893], [6.43, 6.566, 7.442], [3.049, 7.228, 11.414], [1.25, 0.537, 7.327], [0.655, 1.933, 5.207], [3.642, 8.702, 6.652], [6.142, 5.999, 8.964], [5.443, 4.209, 9.819], [7.474, 7.903, 11.653], [10.076, 1.293, 9.0], [2.332, 0.689, 12.218], [0.728, 7.141, 7.843], [2.308, 1.972, 9.283], [9.621, 7.134, 5.296], [8.644, 1.46, 8.181], [10.139, 5.967, 7.6], [3.02, 0.403, 5.534], [3.087, 6.217, 15.57], [1.395, 9.993, 11.69], [3.357, 5.877, 13.951], [9.08, 4.043, 11.252], [8.218, 1.513, 11.604], [9.393, 5.399, 12.12], [0.461, 9.756, 5.101], [5.354, 10.47, 14.545], [0.999, 1.764, 8.364], [6.207, 7.152, 12.484], [2.16, 6.698, 7.191], [1.168, 7.256, 9.401], [6.572, 3.643, 10.832], [4.944, 6.432, 6.728], [1.363, 0.512, 5.71], [7.939, 2.537, 9.157], [8.127, 9.299, 12.177], [7.773, 0.113, 7.955], [3.906, 1.615, 9.178], [8.379, 9.39, 5.785], [0.183, 7.208, 17.991], [7.14, 9.61, 6.842], [4.124, 10.233, 6.591], [3.674, 7.267, 7.363], [5.858, 1.599, 14.578], [10.28, 2.947, 6.191], [2.53, 7.86, 10.023], [8.971, 0.189, 12.245], [3.912, 1.059, 12.173], [8.018, 2.894, 10.752], [10.476, 1.89, 18.335], [0.056, 8.493, 7.248], [9.87, 8.713, 5.795], [4.964, 2.88, 14.197], [10.389, 0.035, 11.46], [4.763, 10.453, 12.997], [0.474, 5.715, 12.251], [2.162, 9.421, 10.313], [8.931, 9.056, 15.952], [9.252, 5.818, 6.244], [8.962, 2.128, 6.729], [6.683, 8.177, 10.303], [8.52, 10.483, 15.22], [9.746, 4.379, 5.6], [3.961, 7.389, 8.958], [6.796, 8.162, 7.505], [7.65, 5.815, 6.65], [4.055, 0.388, 8.085], [0.745, 3.134, 7.507], [4.401, 1.092, 10.621], [5.22, 6.685, 22.369], [10.489, 4.676, 18.336], [5.487, 0.373, 18.731], [1.734, 5.638, 18.429], [5.219, 2.801, 23.842], [6.863, 8.193, 19.765], [3.469, 4.097, 23.472], [10.459, 3.253, 19.8], [1.72, 2.801, 23.844], [6.97, 9.348, 23.47], [10.47, 0.318, 22.083], [6.969, 2.847, 21.887], [3.458, 10.178, 18.475], [5.222, 8.053, 23.84], [5.219, 10.493, 23.894], [5.217, 9.428, 20.169], [3.467, 2.846, 21.887], [1.756, 6.938, 13.119], [3.469, 9.347, 23.47], [8.674, 4.33, 19.965], [6.967, 4.097, 23.472], [0.069, 8.206, 19.764], [10.085, 9.844, 18.691], [3.534, 4.607, 18.279], [3.469, 0.319, 22.08], [6.87, 4.626, 18.173], [8.717, 6.683, 22.37], [10.473, 8.098, 21.883], [1.652, 9.467, 20.026], [8.73, 1.787, 20.249], [10.47, 9.345, 23.471], [1.791, 4.224, 20.011], [3.47, 5.57, 22.083], [1.909, 1.686, 20.106], [5.13, 1.719, 20.277], [1.719, 6.683, 22.368], [8.651, 1.087, 16.344], [3.964, 0.51, 15.728], [6.93, 7.174, 17.98], [8.72, 8.052, 23.841], [8.719, 10.494, 23.899], [6.968, 3.242, 19.784], [5.544, 9.41, 17.329], [6.925, 1.846, 18.336], [10.47, 2.845, 21.89], [8.722, 0.858, 18.337], [1.433, 0.398, 18.471], [3.524, 3.122, 19.758], [10.11, 7.001, 14.588], [5.22, 1.434, 22.369], [3.47, 8.096, 21.885], [1.719, 5.243, 23.895], [5.219, 5.243, 23.896], [5.208, 5.708, 18.418], [1.719, 1.433, 22.371], [8.721, 2.802, 23.844], [8.718, 7.208, 20.107], [5.219, 4.28, 20.041], [8.716, 5.243, 23.898], [6.968, 5.569, 22.082], [1.711, 6.926, 20.18], [6.973, 8.098, 21.884], [1.719, 8.051, 23.839], [6.972, 0.321, 22.082], [1.72, 10.492, 23.897], [3.422, 8.504, 19.805], [10.468, 4.097, 23.474], [2.115, 1.788, 16.904], [5.204, 6.903, 20.114], [1.551, 9.607, 16.829], [8.721, 1.434, 22.373], [10.467, 5.569, 22.084], [3.861, 3.0, 15.479], [5.546, 6.13, 14.113], [8.874, 6.101, 14.876], [6.738, 8.366, 16.177], [7.441, 9.925, 19.044], [1.996, 5.422, 16.398], [8.638, 6.737, 11.591], [1.267, 8.778, 12.741], [4.372, 2.038, 17.779], [4.099, 2.511, 12.864], [3.38, 7.392, 18.115], [0.31, 8.218, 16.248], [3.548, 1.853, 16.476], [6.974, 10.021, 14.85], [9.255, 0.405, 13.833], [3.558, 9.017, 16.609], [8.671, 5.627, 18.302], [5.176, 6.934, 10.654], [4.943, 8.859, 14.981], [4.663, 6.298, 16.099], [8.984, 5.459, 16.225], [2.263, 7.651, 15.232]]}, "structure_after_r2SCAN": {"cell_angstrom": [10.5, 10.5, 29.0], "elements": "O O O O O O Si O O O O O Si Si O O Si O O Si O O Si Si O O O Si O Si Si O O O O O Si O O O Si O O Si Si Si O Si Si Si Si Si O O Si Si O O O O O Si O O Si O O O O O O O Hf O Hf Hf O Hf Hf Hf O Hf O O O O O O O Hf Hf O Hf Hf O O O O Hf O O O Hf O O O O Hf O O O O O Hf O O O Hf Hf Hf O Hf O O O Hf Hf O O O O O O O O O O Hf Hf O O O Hf O O Sc P Sc O O O O O O O Sc P O O Sc Sc Sc O O O O", "tags": "1101110100001111010000111111010101100110101000101111100111111001100000012111212122221221212121112122112121121112211121111222212211221222212111221111111111111111111111", "positions_angstrom": [[9.04, 5.206, 13.533], [7.767, 6.976, 14.706], [5.738, 10.232, 6.214], [5.999, 4.373, 13.784], [4.511, 5.14, 10.677], [4.798, 3.09, 8.867], [6.43, 6.566, 7.442], [3.12, 7.291, 11.385], [1.25, 0.537, 7.327], [0.655, 1.933, 5.207], [3.642, 8.702, 6.652], [6.142, 5.999, 8.964], [5.485, 4.304, 9.778], [7.603, 7.996, 11.517], [10.075, 1.294, 8.988], [2.456, 0.743, 12.174], [0.728, 7.141, 7.843], [2.331, 1.992, 9.249], [9.621, 7.134, 5.296], [8.644, 1.46, 8.181], [10.139, 5.967, 7.6], [3.02, 0.403, 5.534], [3.348, 6.344, 15.456], [1.517, 10.049, 11.639], [3.574, 6.009, 13.841], [9.177, 4.147, 11.116], [8.338, 1.611, 11.507], [9.547, 5.5, 11.969], [0.461, 9.756, 5.101], [5.608, 10.609, 14.417], [0.999, 1.764, 8.364], [6.37, 7.268, 12.403], [2.16, 6.698, 7.191], [1.184, 7.299, 9.393], [6.644, 3.74, 10.764], [4.944, 6.432, 6.728], [1.363, 0.512, 5.71], [7.96, 2.592, 9.097], [8.246, 9.407, 12.019], [7.773, 0.113, 7.955], [3.94, 1.667, 9.138], [8.379, 9.39, 5.785], [0.491, 7.404, 17.822], [7.14, 9.61, 6.842], [4.124, 10.233, 6.591], [3.674, 7.267, 7.363], [6.128, 1.737, 14.292], [10.28, 2.947, 6.191], [2.565, 7.887, 10.0], [9.114, 0.284, 12.103], [4.031, 1.123, 12.105], [8.091, 2.997, 10.678], [10.791, 2.089, 18.163], [0.056, 8.493, 7.248], [9.87, 8.713, 5.795], [5.209, 3.011, 13.972], [10.531, 0.101, 11.331], [4.908, 10.53, 12.911], [0.628, 5.815, 12.078], [2.254, 9.461, 10.258], [9.212, 9.215, 15.795], [9.252, 5.818, 6.244], [8.962, 2.128, 6.729], [6.75, 8.219, 10.195], [8.785, 10.646, 15.088], [9.746, 4.379, 5.6], [3.961, 7.389, 8.958], [6.796, 8.162, 7.505], [7.65, 5.815, 6.65], [4.055, 0.388, 8.085], [0.745, 3.134, 7.507], [4.483, 1.12, 10.546], [5.531, 6.906, 22.194], [10.79, 4.878, 18.19], [5.798, 0.554, 18.572], [2.035, 5.832, 18.288], [5.53, 3.022, 23.667], [7.165, 8.39, 19.588], [3.781, 4.318, 23.297], [10.766, 3.451, 19.628], [2.031, 3.023, 23.67], [7.282, 9.569, 23.295], [10.781, 0.539, 21.909], [7.281, 3.068, 21.713], [3.768, 10.376, 18.319], [5.534, 8.274, 23.665], [5.531, 10.714, 23.719], [5.538, 9.645, 20.033], [3.779, 3.067, 21.712], [1.86, 6.997, 13.093], [3.781, 9.568, 23.295], [8.964, 4.523, 19.796], [7.279, 4.318, 23.297], [0.38, 8.407, 19.597], [10.397, 10.038, 18.513], [3.835, 4.798, 18.123], [3.781, 0.54, 21.905], [7.162, 4.782, 17.997], [9.029, 6.904, 22.195], [10.784, 8.319, 21.709], [1.961, 9.67, 19.854], [9.04, 1.982, 20.068], [10.781, 9.566, 23.296], [2.097, 4.433, 19.86], [3.782, 5.791, 21.908], [2.225, 1.896, 19.927], [5.453, 1.927, 20.099], [2.031, 6.904, 22.193], [8.978, 1.268, 16.176], [4.34, 0.668, 15.633], [7.273, 7.318, 17.817], [9.032, 8.273, 23.666], [9.031, 10.715, 23.724], [7.264, 3.421, 19.608], [5.829, 9.483, 17.26], [7.235, 2.021, 18.158], [10.782, 3.066, 21.715], [9.038, 1.053, 18.171], [1.74, 0.592, 18.308], [3.829, 3.33, 19.6], [10.407, 7.074, 14.457], [5.532, 1.655, 22.194], [3.782, 8.318, 21.71], [2.031, 5.464, 23.72], [5.531, 5.464, 23.722], [5.518, 5.877, 18.257], [2.031, 1.654, 22.197], [9.032, 3.024, 23.67], [9.027, 7.419, 19.935], [5.528, 4.492, 19.882], [9.027, 5.464, 23.723], [7.28, 5.79, 21.907], [2.016, 7.137, 20.015], [7.285, 8.319, 21.71], [2.031, 8.273, 23.664], [7.284, 0.542, 21.907], [2.032, 10.714, 23.722], [3.74, 8.713, 19.645], [10.78, 4.318, 23.299], [2.442, 1.949, 16.721], [5.501, 7.122, 19.92], [1.857, 9.8, 16.665], [9.033, 1.656, 22.198], [10.779, 5.791, 21.909], [4.186, 3.153, 15.309], [5.792, 6.245, 14.037], [9.135, 6.204, 14.742], [7.05, 8.52, 16.062], [7.763, 10.103, 18.846], [2.256, 5.541, 16.262], [8.769, 6.832, 11.442], [1.383, 8.847, 12.705], [4.693, 2.243, 17.625], [4.235, 2.604, 12.726], [3.646, 7.586, 17.952], [0.616, 8.414, 16.105], [3.881, 2.031, 16.33], [7.222, 10.211, 14.787], [9.465, 0.511, 13.668], [3.848, 9.167, 16.48], [8.96, 5.806, 18.153], [5.224, 7.005, 10.663], [5.244, 8.982, 14.875], [4.928, 6.402, 15.981], [9.246, 5.547, 16.075], [2.542, 7.794, 15.153]]}, "run_times": ["melt and quench of 2 cells with the learned potential PET-MAD, 64 runs (166 atoms): 2,189 to 5,757 s each on 4 vCPUs (AMD EPYC, Intel Xeon).", "r²SCAN relaxation, 128 runs (166 atoms): 149 to 872 s each on 16 vCPUs (AMD EPYC, Intel Xeon).", "HSE06 single point, 4 runs (166 atoms): 520 to 951 s each on 16 vCPUs (AMD EPYC, Intel Xeon)."]}